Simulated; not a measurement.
{"formula": "K2TiHF7", "space_group": "P2_1/m", "property": "band gap under pressure", "method": {"name": "r²SCAN, from cells of slightly less and more volume with the shape and atoms relaxed, at 0 K", "program": "dft", "known_error": "In our tests of r²SCAN on nine mostly stiff crystals without moments, the gap's dE/d ln V was on average 1.0 eV from the measured one and its dE/dP 7 meV per GPa, though a soft crystal's error per GPa can be many times that."}, "notes": ["The remaining notes are on the crystal's structure and ground state.", "The gap of a halide in r²SCAN is typically 25 to 35% too narrow, by our tests."], "caution": "Some of these results are doubtful; see the notes after them.", "structure": {"cell": {"a": 6.247, "b": 5.897, "c": 8.795, "beta": 99.77}, "sites": [["K", "2e", 0.1785, 0.25, 0.166], ["K", "2e", 0.7658, 0.25, 0.5098], ["Ti", "2e", 0.3046, 0.25, 0.7137], ["H", "2e", 0.656, 0.25, 0.957], ["F", "2e", 0.2138, 0.25, 0.4993], ["F", "2e", 0.4091, 0.25, 0.93], ["F", "2e", 0.8097, 0.25, 0.9565], ["F", "4f", 0.0989, 0.027, 0.727], ["F", "4f", 0.4908, 0.5267, 0.312]], "relaxed_in": "r²SCAN", "starting_structure": "a calculated one from the Materials Project"}, "values": {"gap_slope_with_pressure_meV_per_GPa": 16.9, "gap_slope_with_log_volume_eV": -0.34, "least_direct_gap_slope_with_log_volume_eV": -0.28, "hydrostatic_bulk_modulus_GPa": 19.8}, "ground_state": {"method": "r²SCAN", "program": "dft", "energy_above_hull_meV_per_atom": 0, "band_gap_eV": 5.54, "magnetic_order": "none"}, "notes_on_the_results": {"notes": ["With 2% less and more volume (steps of 0.02 in ln V), and the shape and atoms relaxed, the pressure changes by +0.40 and −0.39 GPa, which is a bulk modulus of 19.8 GPa. Each 1% of volume changes a by −0.25%, b by 0.45% and c by 0.76%, and the angles too.", "The r²SCAN gap changes by +4 meV when squeezed and by −9 meV when stretched, so dE/d ln V is −0.34 eV and dE/dP is 16.9 meV per GPa. The two sides differ, so that slope is rough.", "The least direct gap changes by +3 meV when squeezed and by −8 meV when stretched, so its dE/d ln V is −0.28 eV and its dE/dP is 14.2 meV per GPa. The two sides differ, so that slope is rough.", "Its elastic constants didn't settle whether the structure is mechanically stable, and these results are for it with its symmetry kept.", "A slope of under 1 eV in the volume is within the method's error, so even its sign is unsure."]}, "run_times": {"this_property": ["r²SCAN relaxation in a fixed cell, 9 runs (22 atoms, 120 k-points): from 16 s (3 steps) to 39 s (6 steps) on 16 vCPUs (AMD EPYC), summing to 3.6 min.", "r²SCAN single point with band energies, 3 runs (22 atoms, 36 k-points): from 9 s (bands at 50 k-points) to 13 s (bands at 51 k-points) on 16 vCPUs (AMD EPYC), summing to 33 s.", "Together these used 67 vCPU-minutes."]}}